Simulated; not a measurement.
{"formula": "KTlGeSe3", "space_group": "C2/m", "property": "band gap", "method": {"name": "HSE06, without phonons or spin–orbit coupling, but for the values that name the coupling", "program": "dft", "known_error": "In our tests on 150 semiconductors to which it gave 1 to 4 eV, HSE06 missed the measured gap by 0.3 eV on average, and was up to about 1 eV too narrow in ionic ones."}, "notes": ["HSE06's band edges were sought on its k-mesh, at points where the ground state's bands lie at or near their edges, and where its own levels pointed to a narrower gap. So a place that symmetry doesn't fix is usually taken from those bands, and is only rough.", "The change that spin–orbit coupling makes to the gap is from HSE06 made self-consistent with it.", "Coordinates of k are in the reciprocal axes of the conventional cell."], "values": {"band_gap_eV": 1.89, "gap_type": "indirect", "valence_top_at": "near k = (0.45, 0.47, −0.16)", "conduction_bottom_at": "near k = (0.01, 0, −0.3)", "least_direct_gap_eV": 2.17, "least_direct_gap_at": "zone-boundary point k = (0, 0, 0.5)", "band_gap_with_spin_orbit_eV": 1.84, "least_direct_gap_with_spin_orbit_eV": 2.13}, "structure": {"cell": {"a": 13.026, "b": 6.879, "c": 9.57, "beta": 122.76}, "sites": [["K", "4i", 0.2008, 0, 0.8309], ["Tl", "4i", 0.3956, 0, 0.6072], ["Ge", "4i", 0.117, 0, 0.1906], ["Se", "4g", 0, 0.2596, 0], ["Se", "4i", 0.1038, 0, 0.4214], ["Se", "4i", 0.3125, 0, 0.2403]], "relaxed_in": "r²SCAN+rVV10", "starting_structure": "a calculated one from the Open Quantum Materials Database"}, "ground_state": {"method": "r²SCAN+rVV10", "program": "dft", "energy_above_hull_meV_per_atom": 0, "band_gap_eV": 1.47, "band_gap_with_spin_orbit_eV": 1.44, "magnetic_order": "none"}, "notes_on_the_results": {"notes": ["The remaining notes are on the crystal's structure and ground state.", "The crystal's relaxation began in space group P-1 with 12 atoms in the primitive cell, and ended within 0.03 Å of the higher symmetry of space group C2/m."]}, "run_times": {"this_property": ["HSE06 single point with band energies (12 atoms, 48 k-points, bands at 8 k-points): 43 s on 32 vCPUs (Intel Xeon).", "HSE06 single point with band energies (12 atoms, 12 k-points, bands at 3 k-points): 10 s on 16 vCPUs (AMD EPYC).", "HSE06+SOC single point with band energies (12 atoms, 12 k-points, bands at 3 k-points): 1.8 min on 32 vCPUs (Intel Xeon).", "Together these used 84 vCPU-minutes."]}}